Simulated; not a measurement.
{"formula": "Ag12ZnSn3", "space_group": "P4/mmm", "property": "optical response and colour of a metal", "method": {"name": "r²SCAN", "program": "dft", "known_error": "In our tests on 21 metals, its reflectance near 633 nm missed the measured one by 4 percentage points in the median, but by 19 to 28 in copper, TiN and AuAl₂, and in an earlier test by 38 in VN."}, "notes": ["The spectrum is that of independent particles, without local fields or spin–orbit coupling. The free electrons' damping isn't calculated, but taken as 0.1 eV. The transitions between bands are smeared by 0.1 eV, and their lifetimes, which would smooth peaks and dips, are left out.", "A reflectance is a flat surface's at normal incidence, and the colour is that of its mirror reflection in daylight. They and ε are means over polarisations. The film is free-standing and has that mean ε, and the sunlight is AM1.5G. The sphere is far smaller than the wavelength, and a value for a range is a mean over photon energy. The dip is the lowest clear local minimum from 390 to 750 nm, and its place is only rough.", "r²SCAN puts the filled d bands of Ag too high, so any transitions from them begin too low, in a true metal by some tenths of an eV.", "The lowest plasmon is taken as the first energy at which ε₁ rises through zero with an ε₂ under 2, or under 5 if that zero is sharp.", "The remaining notes are on the crystal's structure and ground state.", "r²SCAN puts grey tin, the reference for Sn, about 0.1 eV per atom too far below white tin, the metal (against the real difference in Mehl et al., arXiv:2010.07168). So a metal's formation energy can be about 0.1 eV too high for each Sn atom, as our fit to measured intermetallics also finds, with a wide scatter. That changes its energy above the hull only where elemental Sn is a competing phase."], "values": {"unscreened_plasma_energy_of_free_electrons_eV": 7.05, "least_unscreened_plasma_energy_over_polarisations_eV": 6.54, "polarisation_of_plasmon_and_onset": "across c", "lowest_plasmon_eV": null, "interband_onset_eV": null, "reflectance_percent": {"450 nm": 59, "550 nm": 75, "633 nm": 86, "650 nm": 87}, "permittivity_at_633_nm": {"ε1": -18, "ε2": 6.7}, "dip_in_reflectance": {"wavelength_nm": 480, "reflectance_percent": 58}, "interband_ε2": {"0.5 eV": 81, "0.75 eV": 56, "1 eV": 36, "1.25 eV": 21, "1.5 eV": 14, "2 eV": 5.8, "3 eV": 8.5, "5 eV": 4.2}, "plasmonic_quality_−ε1/ε2_at_633_nm": 2.7, "colour_CIELAB": {"L*": 90, "a*": 4, "b*": 14, "C*": 14}, "sunlight_absorbed_by_an_opaque_piece_percent": 19, "daylight_through_a_10_nm_film_percent": 41, "width_of_hyperbolic_range_eV": 0.0, "absorption_of_a_small_sphere_in_water_um2_per_um3": {"400 to 700 nm": 21, "700 to 1350 nm": 1.7}, "mean_interband_ε2_from_800_to_2500_nm": 38}, "structure": {"cell": {"a": 4.227, "c": 16.352}, "sites": [["Ag", "1a", 0, 0, 0], ["Ag", "1b", 0, 0, 0.5], ["Ag", "2g", 0, 0, 0.2421], ["Ag", "4i", 0, 0.5, 0.1145], ["Ag", "4i", 0, 0.5, 0.3707], ["Zn", "1c", 0.5, 0.5, 0], ["Sn", "1d", 0.5, 0.5, 0.5], ["Sn", "2h", 0.5, 0.5, 0.243]], "relaxed_in": "r²SCAN", "starting_structure": "a calculated one from the Alexandria database"}, "ground_state": {"method": "r²SCAN", "program": "dft", "energy_above_hull_meV_per_atom": 42, "magnetic_order": "none"}, "notes_on_the_results": {"notes": ["The free electrons' plasma energy is 7.05 eV (7.3 across c and 6.5 along c). The plasmon is given for light polarised across c, where the crystal conducts best. That polarisation's ε₁ first rises through zero at 8.40 eV, but with an ε₂ of 2.1 that is too damped to count as a plasmon. With such a loss a zero counts only if its width is under a fifth of its energy, and this one's width is more than that energy. That polarisation has no plasmon up to 22 eV.", "Up to 8 eV, the mean ε₂ of the transitions between bands has a local peak of 9.2 at 2.8 eV. For light polarised across c, the ε₂ of the transitions between bands is already over 1 at 0.3 eV, the lowest energy that is looked at, so no onset is given.", "The absorption of a small sphere of it in water has no strong, clear peak between 0.5 and 5 eV, but rises to 102 μm² per μm³ by 5 eV. The sphere's plasmon needs ε₁ near −3.5 and a small ε₂."]}, "run_times": {"this_property": ["r²SCAN single point with independent-particle optics (16 atoms, 200 k-points, 232 bands, k·p interpolation between the k-points): 5.1 min on 4 vCPUs (Intel Xeon)."]}}